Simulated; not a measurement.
{"formula": "CuZrI6", "space_group": "C2", "property": "relaxed structure and formation energy", "method": {"name": "r²SCAN+U+rVV10 (U = 3 eV on Cu)", "program": "dft", "known_error": "On oxides, oxysalts and halides of mono- and divalent Cu in our tests, each left out of the fit of its elements' energies, it missed measured formation enthalpies by 0.02 eV per atom on average. Its competing phases and elements may have used any of our builds. Put on one zero, their energies agreed within 0.13 meV per atom in nine of ten, but about one magnetic run in fifty ended in another state."}, "notes": ["The values with spin–orbit coupling rest on a further run, with no atom moved and the spins started along c. All the others leave it out.", "The hull is built from a list of measured and predicted phases of these elements, in the same method. Most of those were relaxed by a learned potential and then loosely by DFT, which in a few left the potential's cell as it was.", "The energies of the metals with a U, and of O₂, F₂ and Cl₂, each have a shift that is fitted to measured formation enthalpies.", "A label such as I1 counts that element's sites, in the structure's order.", "Through its 4 I, Cu shares edges with 2 Zr. Through its 6 I, Zr shares edges with 2 Cu.", "Our list of phases has no other structure of this formula, so none was compared.", "Its gap is called direct or indirect in the zone of the magnetic cell, which is twice as large as the crystal's primitive cell and folds its bands.", "Its band edges weren't searched for again with spin–orbit coupling, so its gap with that may be too wide. Its two gaps alone don't show whether spin–orbit coupling has inverted the bands.", "With spin–orbit coupling a gap in r²SCAN+U+rVV10 is usually too narrow, unless the bands are inverted, so it needn't be nearer the real one than the gap without.", "r²SCAN+U+rVV10 can choose the wrong magnetic order, or give one to a crystal that really has none."], "caution": "Some of these results are doubtful; see the notes after them.", "values": {"formation_energy_eV_per_atom": -0.709, "energy_above_hull_meV_per_atom": 51, "band_gap_eV": 0.34, "gap_is_direct": false, "least_direct_gap_eV": 0.37, "density_g_per_cm3": 4.97, "volume_Å3_per_atom": 38.23, "magnetic_order": "antiferromagnetic", "kind_of_order_is_decided_in_this_method": true, "net_moment_μB_per_formula_unit": 0.0, "formation_energy_with_spin_orbit_eV_per_atom": -0.7, "band_gap_with_spin_orbit_eV": 0.12, "dimensions_of_bonding": 1, "is_polar": true, "nearest_neighbours_Å": {"Cu–I": 2.57, "Zr–I": 2.75}, "neighbours": {"Cu": "4 I (2 at 2.57 and 2 at 2.60 Å) [CuI₄, with angles of 97, 98, 133 and 140°]", "Zr": "6 I (2 at 2.75, 2 at 2.88 and 2 at 2.98 Å) [ZrI₆ octahedron, angles 84 to 97°]", "I1": "1 Cu at 2.57 Å and 1 Zr at 2.98 Å (Cu–I–Zr 83°)", "I2": "1 Zr at 2.75 Å", "I3": "1 Cu at 2.60 Å and 1 Zr at 2.88 Å (Cu–I–Zr 84°)"}, "shortest_distances_of_other_pairs_Å": {"Cu–Zr": 3.69}, "lowest_mixture_of_other_formulas": [{"formula": "ZrI4", "space_group": "P2/c", "share_of_atoms": 0.625, "formation_energy_eV_per_atom": -1.061, "structure_is_from": "the Materials Project"}, {"formula": "Cu4I5", "space_group": "I-4", "share_of_atoms": 0.281, "formation_energy_eV_per_atom": -0.343, "structure_is_from": "OQMD"}, {"formula": "I2", "share_of_atoms": 0.094}], "energy_above_that_mixture_meV_per_atom": 51}, "structure": {"cell": {"a": 7.153, "b": 12.649, "c": 6.882, "beta": 100.78}, "sites": [["Cu", "2a", 0, 0, 0], ["Zr", "2b", 0, 0.1046, 0.5], ["I", "4c", 0.1987, 0.9313, 0.7513], ["I", "4c", 0.2233, 0.2508, 0.7307], ["I", "4c", 0.2209, 0.5821, 0.7492]], "relaxed_in": "r²SCAN+U+rVV10 (U = 3 eV on Cu)", "before_relaxation": {"source": "a calculated one, made by putting other elements into a structure from the Materials Project or the Crystallography Open Database and relaxing it with the learned potential PET-OMat", "space_group": "C2", "cell": {"a": 7.995, "b": 13.832, "c": 7.064, "beta": 106.99}, "sites": [["Cu", "2a", 0, 0, 0], ["Zr", "2b", 0, 0.1063, 0.5], ["I", "4c", 0.178, 0.9438, 0.7705], ["I", "4c", 0.2162, 0.2369, 0.744], ["I", "4c", 0.2459, 0.574, 0.7139]]}}, "notes_on_the_results": {"notes": ["DFT reaches this structure both by itself and after a learned potential has taken the relaxation's first steps. No distortion of lower symmetry was looked for, except any that an order of spins or orbitals brings, so the crystal may be unstable against one.", "The strongest bonds, judged by their lengths, form chains, and the shortest contact between those is Cu–I at 3.99 Å.", "The formation energy is relative to Cu's fitted energy, ω-Zr (not its usual form) and solid I₂.", "Occupations of the d shells' natural orbitals, out of 1 for each spin, with U = 3 eV on Cu: Cu, majority 1.00 × 3, 0.99 × 2 and minority 1.00 × 3, 0.99, 0.75.", "The electrons with a U may settle in several states, and this is the lowest that a search found in this cell.", "Where a spin is spread over several atoms, as here, the gap in r²SCAN+U+rVV10 was mostly from a tenth to nearly all of HSE06's in our tests."]}, "run_times": {"relaxation_and_ground_state": ["r²SCAN+U+rVV10 single point, 8 runs: from 14 s (8 atoms, 64 k-points, light settings) to 38 s (16 atoms, 12 k-points, spin-polarised, light settings) on 4 vCPUs (Intel Xeon), summing to 3.4 min.", "r²SCAN+U+rVV10 single point, 13 runs (spin-polarised): from 11 s (8 atoms, 80 k-points, light settings) to 54 s (16 atoms, 40 k-points, light settings) on 16 vCPUs (Intel Xeon), summing to 6.3 min.", "r²SCAN+U+rVV10 search for the lowest filling of the orbitals, 3 runs (spin-polarised, light settings): from 19 s (8 atoms, 8 k-points) to 49 s (16 atoms, 4 k-points) on 4 vCPUs (Intel Xeon), summing to 1.9 min.", "r²SCAN+U+rVV10 relaxation, 6 runs (spin-polarised): from 19 s (8 atoms, 32 k-points, 2 steps) to 76 s (16 atoms, 72 k-points, 6 steps) on 16 vCPUs (Intel Xeon), summing to 4.6 min.", "r²SCAN+U+rVV10 single point with band energies, 4 runs (16 atoms, spin-polarised): from 29 s (18 k-points, bands at 13 k-points) to 1.9 min (72 k-points, bands at 88 k-points) on 16 vCPUs (Intel Xeon), summing to 4.0 min.", "r²SCAN+U+rVV10+SOC single point with band energies (16 atoms, 18 k-points, bands at 13 k-points): 1.7 min on 16 vCPUs (Intel Xeon).", "Together these used 4.8 vCPU-hours."]}}